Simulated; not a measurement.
{"formula": "VMnB4", "space_group": "I-4m2", "property": "orbital make-up of the electronic states", "method": {"name": "r²SCAN, with Löwdin's projections of the states", "program": "our DFT code", "known_error": "In our tests on 61 crystals, our DFT code and VASP agreed within 0.05 eV on a centre and 1 point on a share nine times in ten, but another choice of orbitals often changes a share by 10 to 60% of itself, and typically moves a centre by 0.1 eV, or by 0.3 for an early metal's d and 0.7 for a metal's p."}, "notes": ["Our DFT code projects the states on free atoms' orbitals, made orthogonal by Löwdin's method, and our own script averages over energy, so counts and shares are approximate.", "A shell's centre is the mean energy of the middle 80% of its filled states, over all its element's atoms, and its marks are the means around their 10% and 90% points. Its count includes its share of the bonds, so a formally empty shell has one too.", "Energies are from the Fermi level, and states are counted down to −12 eV, or −17 for V 3d and B 2p. A shell may have gaps between its marks, so its centre is a mean and needn't be a level. Weight in a distant band can pull a mark far out, and the centre too.", "Densities of states are of both spins, and are converged to about 5%, except beside narrow peaks and in dips. Those at the Fermi level are averaged over about 0.1 eV, so beside a steep edge they take in its tail.", "The rest of the states lies in shells that aren't named, such as most elements' outer s, or in no orbital, as between the atoms. Most metals' empty p shells aren't projected on, so their neighbours' counts and shares take in part of that weight.", "The remaining notes are on the crystal's structure and ground state.", "r²SCAN can give a metal moments that are too large, or that the real one lacks, and can choose the wrong order."], "caution": "The crystal's structure or ground state is in some doubt; see the notes after the results.", "structure": {"cell": {"a": 2.998, "c": 10.453}, "sites": [["V", "2a", 0, 0, 0], ["Mn", "2c", 0, 0.5, 0.25], ["B", "4e", 0, 0, 0.4174], ["B", "4f", 0, 0.5, 0.6665]], "relaxed_in": "r²SCAN", "starting_structure": "a calculated one from the Alexandria database"}, "values": {"filled_shells": {"V 3d": {"electrons_per_atom": 3.9, "centre_eV": -3.06, "lower_mark_eV": -7.8, "upper_mark_eV": -0.4}, "Mn 3d": {"electrons_per_atom": 5.6, "centre_eV": -3.36, "lower_mark_eV": -6.5, "upper_mark_eV": -0.9}, "B 2p": {"electrons_per_atom": 2.6, "centre_eV": -6.06, "lower_mark_eV": -11.0, "upper_mark_eV": -2.4}}, "states_at_the_fermi_level_per_eV_per_atom": 0.38, "mean_states_per_eV_per_atom_in_ranges_from_the_fermi_level": {"−1.5 to 0 eV": 0.33, "−0.3 to 0 eV": 0.35, "0 to 0.3 eV": 0.31, "0 to 1.5 eV": 0.45}, "shares_at_the_fermi_level_percent": {"V 3d": 47, "Mn 3d": 29, "B 2p": 20, "the rest": 3}, "states_at_the_fermi_level_per_eV_per_atom_of_its_element": {"V 3d": 1.08, "Mn 3d": 0.67, "B 2p": 0.12}}, "ground_state": {"method": "r²SCAN", "program": "our DFT code", "energy_above_hull_meV_per_atom": 72, "magnetic_order": "antiferromagnetic"}, "notes_on_the_results": {"notes": ["Within 1.5 eV of the Fermi level the density of states, per eV and atom and averaged over about 0.1 eV, is highest (0.88) at the upper end of that range. Within 1.5 eV of the Fermi level it is lowest (0.22) at −0.55 eV.", "The remaining notes are on the crystal's structure and ground state.", "Another structure of this formula, one from OQMD in space group P6/mmm, lies 48 meV per atom below the crystal.", "A non-collinear magnetic order, of which none was calculated, is likely to be lower.", "In its magnetic order, a distortion shifts atoms by up to 0.03 Å, which is averaged out in the structure that is given."]}, "run_times": {"this_property": ["Our DFT code, r²SCAN single point with density of states (12 atoms, 864 k-points, 6,348-point k-mesh for the density of states, spin-polarised): 5.4 min on 16 vCPUs (Intel Xeon)."]}}